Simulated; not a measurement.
{"formula": "Sr5As2P6", "space_group": "C2/m", "property": "phonon spectrum", "method": {"name": "harmonic phonons by finite displacements in r²SCAN+rVV10", "program": "The DFT code for the forces and phonopy 4.13 for the interpolation, with our own scripts for the force constants and sums", "known_error": "In our tests of r²SCAN on insulators without moments, the highest optical frequency at Γ, without any longitudinal shift, was typically 1.3% from the measured one (91 crystals) and the entropy at 298 K 1.2% (62), with nine in ten within about 6 and 4%, but one soft polar mode was 30% too low."}, "notes": ["The force constants are from frozen waves at 6 distinct wavevectors, on a superlattice that is at least 14 Å across.", "The LO–TO splitting is from Born charges and ε∞ found by perturbation theory with r²SCAN.", "The optical frequencies at Γ are without the shift of the longitudinal modes.", "The sums over the modes are given whether or not the crystal survives to each temperature, and leave out anharmonicity and thermal expansion.", "An instability between the calculated wavevectors could be missed, as could a weak one to a uniform strain.", "The Debye temperature is that of a Debye spectrum with the same mean frequency, and can lie far from the usual one, which rests on the sound waves.", "The dispersion's lines are in the reciprocal axes of the conventional cell, and run from Γ up to the wave that doubles the primitive cell. A point with * is interpolated, which is least sure for the lowest branches, and can make a real mode imaginary. At ζ = 0 the longitudinal modes have their shift for that direction.", "Wavevectors q are in the reciprocal axes of the conventional cell. After ≡ comes the shortest equivalent one.", "The remaining notes are on the crystal's structure and ground state.", "The gap in r²SCAN+rVV10 is typically 20 to 30% too narrow, by our tests."], "values": {"has_imaginary_modes": false, "highest_frequency_cm-1": 461, "optical_frequencies_at_gamma_cm-1": [65, 77, 93, 95, 98, 105, 111, 113, 113, 121, 126, 128, 143, 143, 147, 149, 152, 159, 160, 187, 198, 224, 226, 228, 232, 233, 238, 241, 270, 294, 302, 366, 403, 414, 434, 434], "highest_longitudinal_frequency_at_gamma_cm-1": 461, "frequencies_at_zone_boundary_cm-1": {"q = (1, 0, 0) ≡ (0, 1, 0)": [50, 63, 65, 67, 77, 82, 88, 93, 98, 101, 115, 117, 122, 128, 133, 133, 146, 146, 153, 157, 160, 166, 189, 197, 216, 228, 228, 235, 237, 237, 240, 264, 297, 302, 369, 416, 424, 434, 461], "q = (0, 0, 1/2)": [56, 57, 67, 69, 83, 86, 89, 92, 96, 110, 110, 112, 114, 126, 126, 134, 141, 150, 153, 161, 164, 167, 171, 192, 224, 227, 229, 238, 239, 239, 247, 282, 296, 313, 365, 408, 412, 434, 434], "q = (1/2, 1/2, 0)": [59, 61, 67, 70, 77, 86, 93, 98, 102, 110, 112, 112, 119, 125, 131, 136, 142, 152, 152, 154, 163, 164, 177, 202, 221, 224, 226, 230, 236, 238, 246, 268, 290, 307, 366, 417, 420, 443, 452], "q = (1, 0, 1/2) ≡ (0, 1, 1/2)": [59, 62, 72, 74, 81, 86, 90, 92, 94, 94, 107, 123, 123, 127, 134, 135, 141, 149, 150, 154, 159, 167, 176, 196, 224, 227, 230, 234, 236, 238, 241, 276, 296, 302, 368, 412, 422, 447, 451], "q = (1/2, 1/2, 1/2)": [61, 64, 68, 73, 73, 81, 84, 89, 94, 103, 110, 115, 120, 128, 128, 138, 148, 152, 154, 160, 161, 174, 179, 196, 222, 226, 227, 230, 234, 237, 239, 266, 300, 306, 368, 415, 423, 440, 451]}, "dispersion_cm-1": {"(ζ, 0, 0)": {"ζ = 0": [0, 0, 0, 71, 77, 93, 97, 98, 105, 111, 113, 113, 124, 126, 128, 143, 144, 147, 149, 159, 160, 166, 190, 198, 224, 226, 228, 232, 233, 238, 250, 273, 294, 302, 366, 414, 427, 434, 434], "ζ = 1/2*": [62, 63, 66, 69, 79, 86, 93, 94, 103, 106, 108, 111, 120, 128, 133, 137, 144, 150, 151, 159, 164, 165, 175, 200, 221, 222, 226, 229, 236, 237, 248, 269, 290, 307, 366, 417, 425, 439, 453], "ζ = 1": [50, 63, 65, 67, 77, 82, 88, 93, 98, 101, 115, 117, 122, 128, 133, 133, 146, 146, 153, 157, 160, 166, 189, 197, 216, 228, 228, 235, 237, 237, 240, 264, 297, 302, 369, 416, 424, 434, 461]}, "(0, ζ, 0)": {"ζ = 0": [0, 0, 0, 65, 77, 93, 95, 98, 105, 111, 113, 114, 121, 126, 128, 143, 143, 149, 152, 157, 160, 177, 187, 198, 224, 226, 228, 232, 238, 240, 241, 270, 294, 302, 366, 403, 414, 434, 461], "ζ = 1/2*": [30, 42, 64, 66, 76, 81, 90, 93, 98, 108, 112, 113, 124, 126, 132, 136, 144, 150, 156, 157, 165, 167, 187, 199, 219, 228, 228, 233, 237, 239, 240, 267, 296, 302, 368, 409, 419, 434, 461], "ζ = 1": [50, 63, 65, 67, 77, 82, 88, 93, 98, 101, 115, 117, 122, 128, 133, 133, 146, 146, 153, 157, 160, 166, 189, 197, 216, 228, 228, 235, 237, 237, 240, 264, 297, 302, 369, 416, 424, 434, 461]}, "(0, 0, ζ)": {"ζ = 0": [0, 0, 0, 66, 77, 93, 96, 98, 105, 112, 113, 113, 124, 126, 128, 143, 144, 147, 149, 159, 160, 160, 198, 202, 224, 226, 228, 232, 233, 238, 242, 286, 294, 312, 366, 405, 414, 434, 434], "ζ = 1/4*": [33, 36, 53, 66, 76, 89, 94, 99, 100, 103, 108, 120, 125, 125, 127, 135, 145, 148, 153, 160, 162, 162, 184, 195, 224, 227, 230, 236, 237, 239, 242, 284, 295, 313, 365, 406, 413, 434, 434], "ζ = 1/2": [56, 57, 67, 69, 83, 86, 89, 92, 96, 110, 110, 112, 114, 126, 126, 134, 141, 150, 153, 161, 164, 167, 171, 192, 224, 227, 229, 238, 239, 239, 247, 282, 296, 313, 365, 408, 412, 434, 434]}}, "density_of_states": {"bin_width_cm-1": 25, "percent_of_modes": [0, 1, 9, 11, 12, 11, 12, 4, 4, 14, 2, 3, 3, 0, 3, 0, 5, 4, 2]}, "mean_frequency_cm-1": 190, "mean_frequency_by_element_cm-1": {"Sr": 115, "As": 145, "P": 269}, "debye_temperature_of_the_mean_frequency_K": 365, "widest_gap_cm-1": 51, "branch_groups": [{"branches": 24, "range_cm-1": [0, 202], "kinetic_energy_percent": {"Sr": 59, "As": 22, "P": 19}}, {"branches": 7, "range_cm-1": [216, 253], "kinetic_energy_percent": {"P": 85}}, {"branches": 3, "range_cm-1": [264, 314], "kinetic_energy_percent": {"P": 90}}, {"branches": 1, "range_cm-1": [365, 369], "kinetic_energy_percent": {"P": 94}}, {"branches": 2, "range_cm-1": [403, 427], "kinetic_energy_percent": {"P": 97}}, {"branches": 2, "range_cm-1": [433, 461], "kinetic_energy_percent": {"P": 99}}], "zero_point_energy_meV_per_atom": 35.4, "vibrational_free_energy_meV_per_atom": {"50 K": 35, "100 K": 31, "200 K": 13, "298 K": -16, "600 K": -145, "1000 K": -376}, "vibrational_entropy_J_per_K_mol_atoms": {"50 K": 3.5, "100 K": 11.0, "200 K": 23.5, "298 K": 32.2, "600 K": 48.9, "1000 K": 61.4}, "isochoric_heat_capacity_J_per_K_mol_atoms": {"50 K": 7.1, "100 K": 14.7, "200 K": 20.9, "298 K": 22.9, "600 K": 24.4, "1000 K": 24.7}, "isochoric_specific_heat_at_298_K_J_per_g_K": 0.384, "mean_on_site_force_constant_N_per_m": {"Sr": 78, "As": 111, "P": 153}, "rms_displacement_along_one_axis_at_298_K_Å": {"Sr": 0.101, "As": 0.095, "P": 0.088}, "rms_displacement_along_one_axis_at_0_K_Å": {"Sr": 0.044, "As": 0.044, "P": 0.05}, "rms_displacement_by_axis_at_298_K_Å": {"Sr": {"a": 0.103, "b": 0.097, "c": 0.105}, "As": {"a": 0.082, "b": 0.102, "c": 0.097}, "P": {"a": 0.09, "b": 0.084, "c": 0.091}}}, "structure": {"cell": {"a": 7.299, "b": 12.474, "c": 7.862, "beta": 107.91}, "sites": [["Sr", "2a", 0, 0, 0], ["Sr", "4g", 0, 0.3209, 0], ["Sr", "4h", 0, 0.1686, 0.5], ["As", "4i", 0.2811, 0, 0.7417], ["P", "4i", 0.4426, 0, 0.3401], ["P", "8j", 0.225, 0.3533, 0.7351]], "relaxed_in": "r²SCAN+rVV10", "starting_structure": "a calculated one, made by putting other elements into a structure from the Materials Project or the Crystallography Open Database and relaxing it with the learned potential PET-OMat"}, "ground_state": {"method": "r²SCAN+rVV10", "program": "dft", "energy_above_hull_meV_per_atom": 12, "magnetic_order": "none"}, "notes_on_the_results": {"notes": ["The zone's boundary is listed only where a wave doubles the cell. The softest mode there has 67% of its kinetic energy on Sr, 20% on As and 13% on P. Sr moves furthest."]}, "run_times": {"this_property": ["r²SCAN+rVV10 single point, 106 runs: from 10 s (13 atoms, 96 k-points) to 34 s (26 atoms, 48 k-points) on 16 vCPUs (AMD EPYC), summing to 44 min.", "r²SCAN DFPT permittivity and Born charges with their ground state (13 atoms, 84 k-points, further k-points of its own for the field's response): 56 s on 16 vCPUs (AMD EPYC).", "phonopy, phonon spectrum and thermal properties from given force constants (13 atoms): 3 s on 4 vCPUs (AMD EPYC).", "phonopy, phonon density of states from given force constants (13 atoms): 2 s on 4 vCPUs (AMD EPYC).", "phonopy, phonon dispersion from given force constants (13 atoms): 2 s on 4 vCPUs (AMD EPYC).", "Together these used 12 vCPU-hours."]}}